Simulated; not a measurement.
{"formula": "Sc2TiCo2", "space_group": "C2/c", "property": "magnetic ordering temperature, exchange couplings and magnons", "method": {"name": "r²SCAN linear response, with a classical Monte Carlo", "program": "The DFT code and UppASD 6.0.2"}, "notes": ["The spins are turned slightly, with all the electrons free to relax, and the energy is mapped on E = −Σ J e·e over pairs of unit vectors, so a positive J favours parallel spins.", "The response is on a k-mesh of 588 points, with 112 empty bands and a smearing of 0.1 eV.", "The model leaves out anisotropy, which can hold a collinear order against a small gain.", "The Curie–Weiss temperature is much rougher than an ordering temperature, and can have the wrong sign where couplings compete.", "A coupling's neighbours are the number of such pairs that an atom of its first site has, on average.", "The remaining notes are on the crystal's structure and ground state.", "r²SCAN puts the magnetic metals Cr, Fe and Co too low in energy beside many of their compounds, so one that has been made can seem unstable, most of all where that element is among its competing phases."], "caution": "Some of these results are doubtful; see the notes after them.", "structure": {"cell": {"a": 9.123, "b": 5.215, "c": 7.107, "beta": 102.73}, "sites": [["Sc", "8f", 0.1468, 0.136, 0.1458], ["Ti", "4e", 0, 0.6106, 0.25], ["Co", "8f", 0.1407, 0.3519, 0.4995]], "relaxed_in": "r²SCAN", "starting_structure": "a calculated one from the Alexandria database"}, "values": {"neel_temperature_K": null, "mean_field_temperature_K": null, "curie_weiss_temperature_K": 4.9, "model_keeps_the_order": false, "magnon_bandwidth_meV": null, "mean_spins_within_spheres_μB": {"Co": 0.2}, "chief_couplings": [{"pair": "Co–Co", "distance_Å": 2.26, "neighbours": 1, "spins": "parallel", "J_meV": 0.58}, {"pair": "Co–Co", "distance_Å": 3.0, "neighbours": 1, "spins": "parallel", "J_meV": 0.79}, {"pair": "Co–Co", "distance_Å": 3.87, "neighbours": 2, "spins": "opposed", "J_meV": -0.01}, {"pair": "Co–Co", "distance_Å": 3.89, "neighbours": 1, "spins": "opposed", "J_meV": -0.18}, {"pair": "Co–Co", "distance_Å": 4.61, "neighbours": 1, "spins": "parallel", "J_meV": -0.07}, {"pair": "Co–Co", "distance_Å": 5.11, "neighbours": 2, "spins": "opposed", "J_meV": 0.05}, {"pair": "Co–Co", "distance_Å": 5.25, "neighbours": 2, "spins": "parallel", "J_meV": 0.13}, {"pair": "Co–Co", "distance_Å": 5.25, "neighbours": 2, "spins": "parallel", "J_meV": 0.07}]}, "ground_state": {"method": "r²SCAN", "program": "dft", "energy_above_hull_meV_per_atom": 120, "magnetic_order": "antiferromagnetic", "kind_of_order_is_decided_in_this_method": false}, "notes_on_the_results": {"notes": ["No d or f shell in it has a moment of over 0.25 μB, so the model takes the atoms with the largest moments for its spins. Such moments needn't act as rigid spins, so its temperatures may be far off.", "In this calculation it is a metal.", "All of one atom's couplings add up to: Co +1.55 meV. In such a sum each counts as positive where it favours this order. The model fades them out between 7 and 14 Å, and each sum is of the faded ones, though the chief couplings are given whole. In the model, parallel spins lie 0.14 meV per spin above this order, with the structure held.", "Cooled in UppASD, the model ends in a spiral or canted state, 0.22 meV per spin below this order. That gain is 22.2% of the cooled state's energy. In that state the Co–Co pairs at 3.89 Å that are opposed in this order have a mean cosine of −0.08, and the Co–Co pairs at 8.82 Å that are parallel in this order have a mean cosine of −1.00.", "In a classical Monte Carlo (UppASD) the cooled state orders at 4.4 K, against 7.7 K in mean field. Since that state isn't the collinear order that was calculated, neither of its temperatures is given as a value. Couplings from small turns may not hold so far from the calculated order, so they suggest only that turning some spins would lower it. Moments this small change their size as they turn, which the model leaves out, so the temperatures may be wrong by a factor of two or more.", "The remaining notes are on the crystal's structure and ground state.", "The magnetic order is undecided, since the lowest states are too close to rank with confidence. DFT often gives a metal weak moments that the real one lacks, so this one's may not be real."]}, "run_times": {"this_property": ["r²SCAN single point (10 atoms, 90 k-points, spin-polarised, light settings): 20 s on 4 vCPUs (AMD EPYC).", "r²SCAN single point with exchange couplings (10 atoms, 588 k-points, spin-polarised): 2.5 h on 16 vCPUs (AMD EPYC).", "UppASD, classical Heisenberg Monte Carlo temperature scan with the model's ground state (4 spins and 572 couplings per cell, supercells of some thousands of spins): 50 s on 16 vCPUs (AMD EPYC).", "Together these used 40 vCPU-hours."]}}